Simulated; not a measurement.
{"formula": "Sr2Pd3Zn5", "space_group": "Ibam", "property": "optical response and colour of a metal", "method": {"name": "r²SCAN", "program": "dft", "known_error": "In our tests on 21 metals, its reflectance near 633 nm missed the measured one by 4 percentage points in the median, but by 19 to 28 in copper, TiN and AuAl₂, and in an earlier test by 38 in VN."}, "notes": ["The spectrum is that of independent particles, without local fields or spin–orbit coupling. The free electrons' damping isn't calculated, but taken as 0.1 eV. The transitions between bands are smeared by 0.1 eV, and their lifetimes, which would smooth peaks and dips, are left out.", "A reflectance is a flat surface's at normal incidence, and the colour is that of its mirror reflection in daylight. They and ε are means over polarisations. The film is free-standing and has that mean ε, and the sunlight is AM1.5G. The sphere is far smaller than the wavelength, and a value for a range is a mean over photon energy.", "The lowest plasmon is taken as the first energy at which ε₁ rises through zero with an ε₂ under 2, or under 5 if that zero is sharp. The strongest peak of energy loss can lie far higher. Over 8 eV ε₁ often grazes zero, so the plasmon can be many eV wide, and another zero could have counted. Its energy hasn't been tested against measurement."], "values": {"unscreened_plasma_energy_of_free_electrons_eV": 4.35, "least_unscreened_plasma_energy_over_polarisations_eV": 3.86, "polarisation_of_plasmon_and_onset": "along b", "lowest_plasmon_eV": 10.8, "interband_onset_eV": null, "reflectance_percent": {"450 nm": 59, "550 nm": 72, "633 nm": 74, "650 nm": 74}, "permittivity_at_633_nm": {"ε1": -15, "ε2": 13}, "interband_ε2": {"0.5 eV": 70, "0.75 eV": 47, "1 eV": 36, "1.25 eV": 30, "1.5 eV": 24, "2 eV": 12, "3 eV": 6.0, "5 eV": 3.4}, "plasmonic_quality_−ε1/ε2_at_633_nm": 1.2, "colour_CIELAB": {"L*": 88, "a*": -2, "b*": 10, "C*": 10}, "sunlight_absorbed_by_an_opaque_piece_percent": 28, "daylight_through_a_10_nm_film_percent": 36, "width_of_hyperbolic_range_eV": 0.0, "absorption_of_a_small_sphere_in_water_um2_per_um3": {"400 to 700 nm": 28, "700 to 1350 nm": 3.9}, "mean_interband_ε2_from_800_to_2500_nm": 38}, "structure": {"cell": {"a": 10.259, "b": 12.398, "c": 6.25}, "sites": [["Sr", "8j", 0.2436, 0.124, 0], ["Pd", "4a", 0, 0, 0.25], ["Pd", "8j", 0.129, 0.3772, 0], ["Zn", "4b", 0.5, 0, 0.25], ["Zn", "8g", 0, 0.2545, 0.25], ["Zn", "8j", 0.124, 0.875, 0]], "relaxed_in": "r²SCAN", "starting_structure": "a calculated one from the Alexandria database"}, "ground_state": {"method": "r²SCAN", "program": "dft", "energy_above_hull_meV_per_atom": 39, "magnetic_order": "none"}, "notes_on_the_results": {"notes": ["The free electrons' plasma energy is 4.35 eV (3.9 along a, 4.7 along b and 4.4 along c). The plasmon is given for light polarised along b, where the crystal conducts best. That polarisation's ε₁ first rises through zero at 6.72 eV, but with an ε₂ of 2.3 that is too damped to count as a plasmon. With such a loss a zero counts only if its width is under a fifth of its energy, and this one's width is 5.92 eV. The lowest zero that is sharp, or has little loss, is the plasmon at 10.80 eV.", "For light polarised along b, the ε₂ of the transitions between bands is already over 1 at 0.3 eV, the lowest energy that is looked at, so no onset is given. A clear window, in which it stays under 1 just above the plasmon, is looked for only where the plasmon lies under 5 eV.", "The absorption of a small sphere of it in water has no strong, clear peak between 0.5 and 5 eV, but rises to 116 μm² per μm³ by 5 eV. The sphere's plasmon needs ε₁ near −3.5 and a small ε₂.", "From 6.40 eV to 6.71 eV, ε₁ is negative for one polarisation and positive for another. But to count as hyperbolic it has to be larger in size than ε₂ in both, and no such range is 0.05 eV wide. Within that stretch it comes nearest at 6.56 eV, where ε is 0.17 + 2.1i along a, −0.19 + 2.3i along b and 0.10 + 2.3i along c."]}, "run_times": {"this_property": ["r²SCAN single point with independent-particle optics (20 atoms, 192 k-points, 96-point k-mesh for the optics, 300 bands, k·p interpolation between the k-points): 94 s on 16 vCPUs (Intel Xeon)."]}}